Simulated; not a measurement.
{"formula": "NaMgH3", "space_group": "Pnma", "property": "Seebeck coefficient against doping and temperature", "of": {"carriers": "electrons"}, "method": {"name": "Boltzmann equation at a constant relaxation time, on HSE06's bands with spin–orbit coupling, as our own script fitted them to its levels and r²SCAN's", "program": "The DFT code and BoltzTraP2 26.3.1", "known_error": "In our only tests with gaps over 1 eV in r²SCAN, on three oxides and TiCoSb, whose gaps reach 2.2 eV, it fell short of all 14 measured coefficients, typically by a third."}, "notes": ["BoltzTraP2 interpolated the bands from 146 k-points that symmetry leaves distinct, and misses further points near the edges by about 1 meV.", "Each mass is that of one parabolic band with as many electrons and the same conductivity or Seebeck coefficient.", "The values without an axis are for grains of all orientations side by side.", "While one sign of carrier conducts, the coefficient depends on how the relaxation time changes with energy, and not on its length. The second set of values has scattering in proportion to the density of states, which in doped crystals missed measurements by more, nearly always falling short, and sometimes had the wrong sign.", "Doping only moves the Fermi level in the static crystal's bands, which is crude at 10²¹ per cm³. Phonon drag and polarons are left out, and whether the crystal can be so doped or so heated isn't calculated.", "The remaining notes are on the crystal's structure and ground state.", "The gap in r²SCAN is typically 20 to 30% too narrow, by our tests."], "values": {"net_doping_per_cm3": [1e+18, 1e+19, 1e+20, 1e+21], "seebeck_coefficient_microvolt_per_K": {"300 K": [-403, -218, -100, -57], "600 K": [-541, -348, -185, -107], "900 K": [-640, -444, -265, -147]}, "seebeck_coefficient_with_scattering_by_density_of_states_microvolt_per_K": {"300 K": [-327, -141, -32, 14], "600 K": [-432, -238, -84, -4], "900 K": [-508, -312, -137, -28]}, "seebeck_coefficient_by_axis_microvolt_per_K": {"a": {"300 K": [-401, -215, -96, -59], "600 K": [-536, -343, -182, -103], "900 K": [-634, -438, -259, -138]}, "b": {"300 K": [-399, -213, -94, -63], "600 K": [-534, -341, -182, -115], "900 K": [-639, -444, -267, -154]}, "c": {"300 K": [-411, -228, -110, -51], "600 K": [-553, -359, -191, -105], "900 K": [-648, -451, -269, -150]}}, "conductivity_over_relaxation_time_1e18_per_ohm_m_s": {"300 K": [0.063, 0.62, 5.1, 39], "600 K": [0.053, 0.52, 4.7, 39], "900 K": [0.046, 0.46, 4.3, 37]}, "conductivity_over_relaxation_time_by_axis_1e18_per_ohm_m_s": {"a": {"300 K": [0.074, 0.72, 5.6, 44], "600 K": [0.06, 0.59, 5.2, 42], "900 K": [0.051, 0.5, 4.7, 39]}, "b": {"300 K": [0.061, 0.59, 4.5, 35], "600 K": [0.048, 0.47, 4.1, 34], "900 K": [0.041, 0.41, 3.8, 33]}, "c": {"300 K": [0.056, 0.55, 5.1, 40], "600 K": [0.051, 0.51, 4.8, 39], "900 K": [0.046, 0.46, 4.5, 38]}}, "fermi_level_above_the_conduction_band_bottom_eV": {"300 K": [-0.05, 0.02, 0.13, 0.37], "600 K": [-0.18, -0.05, 0.09, 0.34], "900 K": [-0.34, -0.16, 0.04, 0.3]}, "conductivity_mass_in_electron_masses": {"300 K": [0.44, 0.45, 0.56, 0.72], "600 K": [0.53, 0.54, 0.6, 0.73], "900 K": [0.61, 0.62, 0.65, 0.76]}, "seebeck_mass_in_electron_masses": {"300 K": [0.5, 0.52, 0.78, 1.9], "600 K": [0.72, 0.74, 0.91, 2.0], "900 K": [1.0, 1.1, 1.2, 2.0]}, "highest_power_factor_over_relaxation_time_1e10_W_per_m_K2_s": {"300 K": 13, "600 K": 44, "900 K": 79}, "doping_at_that_power_factor_per_cm3": {"300 K": 1e+21, "600 K": 1e+21, "900 K": 1e+21}, "seebeck_coefficient_at_that_power_factor_microvolt_per_K": {"300 K": -57, "600 K": -107, "900 K": -147}, "with_a_coefficient_of_at_least_100_microvolt_per_K": {"highest_power_factor_over_relaxation_time_1e10_W_per_m_K2_s": {"300 K": 5.1}, "doping_at_that_power_factor_per_cm3": {"300 K": 1e+20}, "seebeck_coefficient_at_that_power_factor_microvolt_per_K": {"300 K": -100}}, "gap_of_these_bands_eV": 4.53}, "structure": {"cell": {"a": 5.414, "b": 7.604, "c": 5.333}, "sites": [["Na", "4c", 0.0317, 0.25, 0.494], ["Mg", "4a", 0, 0, 0], ["H", "4c", -0.0245, 0.25, 0.92], ["H", "8d", 0.2074, 0.5418, 0.7062]], "relaxed_in": "r²SCAN", "starting_structure": "a measured one, of the deuterated compound, from the Crystallography Open Database"}, "ground_state": {"method": "r²SCAN", "program": "dft", "energy_above_hull_meV_per_atom": 0, "magnetic_order": "none"}, "notes_on_the_results": {"notes": ["The bands are r²SCAN's, corrected by a fit to HSE06's own levels at 44 k-points. Near the edges the fit misses a point that is left out of it by about 3 meV, on average.", "The bands have a gap of 4.53 eV, against a gap of 4.14 eV in r²SCAN with spin–orbit coupling.", "Within 0.3 eV of their bottom, the conduction bands have minima at Γ (one valley) and at Γ (one valley, 0.09 eV higher).", "The highest power factor is sought among the dopings of 10¹⁷ to 10²¹ per cm³ that give the coefficient the carriers' own sign, and leave the Fermi level within 0.5 eV of the gap. At 300, 600 and 900 K it is still rising at one of those limits. At 300 K its coefficient is under 100 μV/K in size, so the carriers' own conduction of heat would leave a poor thermoelectric."]}, "run_times": {"this_property": ["r²SCAN+SOC single point with band energies, 4 runs (20 atoms, 36 k-points): from 7 s (bands at 10 k-points) to 34 s (bands at 104 k-points) on 16 vCPUs (Intel Xeon), summing to 67 s.", "Gaussian-process model of a hybrid's correction to the bands, 3 runs: 1 to 2 s each on 4 vCPUs (AMD EPYC), summing to 4 s.", "HSE06+SOC single point with band energies, 2 runs (20 atoms, 24 k-points, light settings): 1.7 min (bands at 15 k-points) and 3.2 min (bands at 19 k-points) on 16 vCPUs (Intel Xeon).", "BoltzTraP2, band interpolation and Boltzmann transport (20 atoms, 8 bands, 146 irreducible k-points): 5 s on 4 vCPUs (AMD EPYC).", "BoltzTraP2, band interpolation and search for valleys (20 atoms, 8 bands, 146 irreducible k-points): 3 s on 4 vCPUs (AMD EPYC).", "Together these used 97 vCPU-minutes."]}}